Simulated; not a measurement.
{"formula": "BiMgS2Br", "space_group": "C2/m", "property": "refractive index and optical absorption", "method": {"name": "r²SCAN with spin–orbit coupling, by independent particles, with the shift that would give HSE06's gap without the coupling, and without excitons, local fields or phonons", "program": "dft", "known_error": "In our tests it missed 15 measured gaps of compounds of Tl, Pb or Bi by 0.4 eV on average, mostly too low, and eight refractive indices were 4% too high."}, "notes": ["Each transition is smeared by 0.1 eV, which limits how well an onset is placed.", "The remaining notes are on the crystal's structure and ground state.", "Without spin–orbit coupling, the gap in r²SCAN of a compound of Pb, Bi or Po can be far wider than the real one, as it is in PbTe and Bi₂Te₃.", "With spin–orbit coupling a gap in r²SCAN is usually too narrow, so it needn't be nearer the real one than the gap without."], "structure": {"cell": {"a": 12.755, "b": 3.929, "c": 9.615, "beta": 91.4}, "sites": [["Bi", "4i", 0.2886, 0, 0.1961], ["Mg", "2a", 0, 0, 0], ["Mg", "2c", 0, 0, 0.5], ["S", "4i", 0.0718, 0, 0.755], ["S", "4i", 0.3625, 0, 0.9475], ["Br", "4i", 0.3666, 0, 0.5636]], "relaxed_in": "r²SCAN", "starting_structure": "a calculated one, made by putting other elements into a structure from the Materials Project or the Crystallography Open Database and relaxing it with the learned potential PET-OMat"}, "values": {"refractive_index_at_long_wavelengths": 2.65, "electronic_permittivity": 7.01, "refractive_index_at_589_nm": 2.95, "refractive_index_at_589_nm_by_polarisation": {"at 37° from c": 2.67, "at 39° from a": 3.03, "along b": 3.12}, "birefringence_at_long_wavelengths": 0.277, "birefringence_at_589_nm": 0.457, "abbe_number": null, "onset_of_direct_absorption_at_1_per_μm_eV": 2.57, "onset_above_band_gap_eV": 0.06, "onset_of_direct_absorption_at_10_per_μm_eV": 2.73, "direct_absorption_at_589_nm_per_μm": 0, "efficiency_of_an_ideal_solar_cell_0.5_μm_thick_by_direct_absorption_percent": 10.9}, "ground_state": {"method": "r²SCAN", "program": "dft", "energy_above_hull_meV_per_atom": 0, "magnetic_order": "none"}, "notes_on_the_results": {"notes": ["Every transition is moved up by 0.41 eV, which without the coupling would make the least direct gap 3.13 eV, as in HSE06. The coupling narrows r²SCAN's least direct gap by 0.56 eV, to 2.16 eV, which the shift makes 2.57 eV. It narrows r²SCAN's band gap by 0.52 eV, and the same change turns the 3.02 eV in HSE06 into 2.50 eV.", "Some polarisation reaches 1 per μm at 2.57 eV, and at 2.68 eV all of them do, a spread of 0.11 eV. The first polarisation lies at 35° from a and the last at 35° from c, 89° apart.", "Up to 10 eV, the mean ε₂, smoothed by 0.1 eV, has peaks of 9.0 at 4.0 eV, 11 at 5.4 eV and 5.7 at 9.0 eV.", "The mean index rises by 0.4573 from 656 to 486 nm, for an Abbe number of 4.3, which doesn't count, since the crystal absorbs at or near those wavelengths.", "Sunlight (AM1.5G) offers 6.2 mA/cm² above the band gap of 2.50 eV, of which a film 500 nm thick on a mirror, with no reflection at its front, absorbs 5.4 by direct transitions. With only the radiative loss of a perfect absorber with that gap, a film's efficiency would be 10.9%.", "Without the coupling, by the same functional and shift, absorption would reach 1 per μm at 3.15 eV, which is 0.13 eV above its band gap of 3.02 eV; the spread between polarisations would be 0.23 eV; the index at 589 nm would be 2.78; the Abbe number would be 10.3; a film's efficiency would be 2.9%."]}, "run_times": {"this_property": ["r²SCAN single point, 2 runs (10 atoms): 6 s (40 k-points) and 24 s (160 k-points) on 4 vCPUs.", "HSE06 single point with band energies (10 atoms, 48 k-points, bands at 5 k-points): 16 s on 16 vCPUs (Intel Xeon).", "r²SCAN+SOC single point with band energies (10 atoms, 40 k-points, with a search for the band edges over many further k-points): 12 s on 16 vCPUs (AMD EPYC).", "r²SCAN+SOC single point with independent-particle optics (10 atoms, 81 k-points, 2,187-point k-mesh for the optics, 178 bands): 4.4 min on 16 vCPUs (AMD EPYC).", "r²SCAN single point with independent-particle optics (10 atoms, 81 k-points, 2,187-point k-mesh for the optics, 89 bands): 39 s on 16 vCPUs (AMD EPYC).", "r²SCAN single point with independent-particle optics (10 atoms, 80 k-points, 40-point k-mesh for the optics, 89 bands, k·p interpolation between the k-points): 70 s on 4 vCPUs (Intel Xeon).", "Together these used 95 vCPU-minutes."]}}